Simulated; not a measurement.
{"formula": "VRu2Pt", "space_group": "P4/mmm", "property": "Mössbauer parameters", "of": {"nucleus": "99Ru"}, "method": {"name": "r²SCAN", "program": "dft", "known_error": "In our tests its isomer shifts missed 11 measured ones by 0.06 mm/s on average, of a range of 1.9."}, "notes": ["The parameters are for atoms at rest. Velocities are for the γ ray of 89.4 keV. The coupling is eQVzz, for the excited level's tabulated quadrupole moment Q of +231 mb (Stone, IAEA, INDC(NDS)-0833, 2021).", "The isomer shift is against Ru metal, from the density at the nucleus by a straight line that is fitted to the measured shifts of 11 sites. Four of those are complex ions, which we calculated in salts of our own choice. We haven't compared this nucleus's calculated couplings with measured ones.", "Spin–orbit coupling is left out, which can move the gradients at and beside Pt. In our tests it moved some heavy elements' by next to nothing, and Bi's in Bi₂Se₃ by over half.", "Where the asymmetry is near 1, the signs and Vzz's axis say little."], "structure": {"cell": {"a": 3.807, "c": 3.792}, "sites": [["V", "1a", 0, 0, 0], ["Ru", "2e", 0, 0.5, 0.5], ["Pt", "1c", 0.5, 0.5, 0]], "relaxed_in": "r²SCAN", "starting_structure": "a calculated one from the Open Quantum Materials Database"}, "values": {"sites": {"Ru": {"isomer_shift_mm_per_s": -0.05, "quadrupole_coupling_mm_per_s": 0.08, "Vzz_1e21_V_per_m2": 1.04, "asymmetry": 0.9, "Vzz_axis": "at right angles to c"}}}, "ground_state": {"method": "r²SCAN", "program": "dft", "energy_above_hull_meV_per_atom": 18, "magnetic_order": "none"}, "notes_on_the_results": {"notes": ["By Löwdin's projections, Ru's d orbitals hold 7.29 electrons, and dxy + dx²−y² − (dxz + dyz)/2 − dz² is −0.02, with z along the axis of Vzz. These counts move charge from anions to cations, so they compare only between sites with like neighbours, and to about 0.03 electron. A positive imbalance makes Vzz more positive, but uneven p orbitals, which aren't counted, often outweigh it."]}, "run_times": {"this_property": ["r²SCAN single point with electric field gradients (4 atoms, 17,640 k-points): 17 s on 16 vCPUs (AMD EPYC).", "r²SCAN single point with electric field gradients (4 atoms, 6,750 k-points): 26 s on 4 vCPUs (AMD EPYC).", "r²SCAN single point (4 atoms, 3,920 k-points): 23 s on 4 vCPUs (AMD EPYC).", "Together these used 7.8 vCPU-minutes."]}}